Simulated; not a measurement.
{"formula": "CdZn4Te4Se", "space_group": "Imm2", "property": "doping limits", "method": {"name": "r²SCAN+rVV10 supercells of the charged native defects, at one k-point, corrected for their size, and set against HSE06's band edges", "program": "VASP 6.6.1, with our DFT code for the band edges and the permittivity, and pydefect 0.10.1 for the correction", "known_error": "Where two crystals' limits differed by 0.75 eV or more, the one with the lower value had reached the higher measured carrier density in 26 of 26 p-type pairs, mostly against three oxides, and 36 of 47 n-type ones, and in wide gaps the limits can be too hopeful by 0.7 eV or more."}, "notes": ["A limit is the Fermi level at which the first of these native defects costs nothing, and says nothing of whether a dopant dissolves or is shallow.", "The remaining notes are on the crystal's structure and ground state.", "The gap in r²SCAN+rVV10 is typically 20 to 30% too narrow, by our tests.", "With spin–orbit coupling a gap in r²SCAN+rVV10 is usually too narrow, so it needn't be nearer the real one than the gap without."], "caution": "Some of these results are doubtful; see the notes after them.", "values": {"host_band_gap_eV": 2.03, "p_type_limit_above_valence_band_eV": -0.49, "n_type_limit_below_conduction_band_eV": 0.17, "growth_for_these_limits": "the best for each doping"}, "structure": {"cell": {"a": 4.304, "b": 21.417, "c": 6.097}, "sites": [["Cd", "2a", 0, 0, 0], ["Zn", "4d", 0, 0.2029, 0.0334], ["Zn", "4d", 0, 0.4032, 0.0313], ["Te", "4d", 0, 0.1029, 0.2845], ["Te", "4d", 0, 0.3027, 0.2844], ["Se", "2b", 0, 0.5, 0.2459]], "relaxed_in": "r²SCAN+rVV10", "starting_structure": "a calculated one, made by putting other elements into a structure from the Materials Project or the Crystallography Open Database and relaxing it with the learned potential PET-OMat"}, "ground_state": {"method": "r²SCAN+rVV10", "program": "our DFT code", "energy_above_hull_meV_per_atom": 13, "magnetic_order": "none"}, "notes_on_the_results": {"notes": ["The limits are from vacancies of Cd, Zn, Te and Se; interstitial Cd, Zn, Te and Se; the antisites Se on Cd, Se on Zn, Te on Cd, Te on Zn, Cd on Se, Cd on Te, Zn on Se and Zn on Te. Net charges are in brackets, with any spin. With its electrons paired, each is taken at its usual charges, or, if it has none, at growing charges of both signs, up to one that is too great for it, and beyond 4 only as far as its ions' full charges lead. Unpaired electrons are tried where one of those states has a level for them. A listed state needn't be the defect's stable one anywhere in the gap, and at a high charge may include carriers that the host traps beside it. The supercell has 50 atoms, and its images lie 10.5 Å apart. There, at one mean-value k-point, away from Γ, VASP relaxed 116 defect structures with PBEsol, and then, with r²SCAN+rVV10, each defect's best at each charge that it held. A relaxation stops, often at its first step in the second functional, once it is predicted to gain under 4 meV more in the first or 8 meV in the second, and that gain is counted. One that runs out of steps may have up to 50 meV left. The size correction (after Kumagai and Oba) uses a static permittivity of 10.3.", "Aligned by the mean electrostatic potential, HSE06's valence-band top lies 0.26 eV below r²SCAN+rVV10's, and its conduction-band bottom 0.22 eV above r²SCAN+rVV10's, whose gap is 1.55 eV with the supercell's settings. These values leave out spin–orbit coupling, which narrows the ground state's gap by 0.23 eV. The chemical potentials are bounded by the crystal's competing phases, calculated in our DFT code with r²SCAN+rVV10 at 0 K. Any lower form of its own formula is ignored. These energies put the crystal 13 meV per atom above its competing phases of other formulas, which is within the functional's error, so it is taken as level with them, which narrows the chemical potentials' range or fixes them.", "p-type limit: −0.49 eV, counted from the valence-band top into the gap, and so inside the band. Only with the Fermi level there would interstitial Zn (2+) cost nothing. This is with chemical potentials, counted from the elements at 0 K, of −1.03 eV for Cd, −1.07 eV for Zn, 0.00 eV for Te and −0.59 eV for Se, in equilibrium with elemental Te, solid CdTe from the Materials Project, solid ZnSe from the Materials Project and solid ZnTe from the Materials Project.", "In that growth, with the Fermi level at the valence-band top, the formation energies, in the order in which the donors would pin it, are 0.98 eV for interstitial Zn (2+), 1.10 eV for Te on Zn (2+), 1.19 eV for interstitial Cd (2+), 1.33 eV for Te on Cd (2+), 1.56 eV for the Se vacancy (2+), 1.64 eV for the Te vacancy (2+), 1.76 eV for Se on Zn (2+), 2.26 eV for Se on Cd (2+), 2.44 eV for Cd on Se (2+), 2.65 eV for Cd on Te (2+), 1.34 eV for Te on Zn (+, spin 1/2), 1.34 eV for Te on Cd (+, spin 1/2), 2.99 eV for Zn on Se (2+), 3.22 eV for Zn on Te (2+), 1.83 eV for Se on Zn (+, spin 1/2), 2.03 eV for Se on Cd (+, spin 1/2), 2.24 eV for interstitial Cd (+, spin 1/2), 2.35 eV for interstitial Zn (+, spin 1/2), 3.34 eV for Cd on Se (+, spin 1/2), 3.49 eV for the Te vacancy (+, spin 1/2), 3.54 eV for Cd on Te (+, spin 1/2), 3.66 eV for Zn on Se (+, spin 1/2) and 4.00 eV for Zn on Te (+, spin 1/2). Where a defect costs more at a greater charge, by these energies it never takes that charge with the Fermi level in the gap. Interstitial Zn (2+) has 2 Se at 2.52 Å and 2 Te at 2.66 Å.", "n-type limit: 0.17 eV, counted from the conduction-band bottom into the gap. With the Fermi level there, the Zn vacancy (2−) costs nothing. By HSE06's edges that is too near the edge to tell whether n-type doping is hindered. This is with chemical potentials, counted from the elements at 0 K, of 0.00 eV for Cd, −0.03 eV for Zn, −1.03 eV for Te and −1.62 eV for Se, in equilibrium with elemental Cd, solid CdTe from the Materials Project, solid ZnSe from the Materials Project and solid ZnTe from the Materials Project.", "In that growth, with the Fermi level at the conduction-band bottom, the formation energies, in the order in which the acceptors would pin it, are −0.35 eV for the Zn vacancy (2−), −0.32 eV for the Cd vacancy (2−), 0.68 eV for the Se vacancy (2−), 1.42 eV for the Se vacancy (3−, spin 1/2), 1.26 eV for the Te vacancy (2−), 1.93 eV for the Te vacancy (3−, spin 1/2), 3.31 eV for Zn on Te (4−), 3.32 eV for Zn on Se (4−), 2.50 eV for Zn on Se (3−, spin 1/2), 2.55 eV for Zn on Te (3−, spin 1/2), 1.76 eV for Zn on Te (2−), 3.55 eV for Cd on Te (4−), 3.63 eV for Cd on Se (4−), 1.83 eV for Zn on Se (2−), 2.78 eV for Cd on Se (3−, spin 1/2), 2.80 eV for Cd on Te (3−, spin 1/2), 1.96 eV for Cd on Se (2−), 2.03 eV for Cd on Te (2−), 1.05 eV for the Se vacancy (−, spin 1/2), 1.30 eV for the Zn vacancy (−, spin 1/2), 1.32 eV for the Cd vacancy (−, spin 1/2), 3.21 eV for interstitial Se (2−), 1.86 eV for the Te vacancy (−, spin 1/2), 1.88 eV for Zn on Se (−, spin 1/2), 1.91 eV for Zn on Te (−, spin 1/2), 1.91 eV for Cd on Se (−, spin 1/2), 1.95 eV for Cd on Te (−, spin 1/2), 3.95 eV for interstitial Te (2−), 3.73 eV for interstitial Se (−, spin 1/2) and 3.80 eV for interstitial Te (−, spin 1/2). Where a defect costs more at a greater charge, by these energies it never takes that charge with the Fermi level in the gap. Around the Zn vacancy (2−), its nearest Se (at first 2.45 Å away) moves about 0.15 Å inwards, and its 3 nearest Te (at first 2.64 Å away) move about 0.2 Å inwards.", "Se on Cd (4+), Se on Cd (3+), Se on Zn (4+), Se on Zn (3+), Te on Cd (4+), Te on Cd (3+), Te on Zn (4+), Te on Zn (3+), Cd on Se (4+), Cd on Se (3+), Cd on Te (4+), Cd on Te (3+), Zn on Se (4+), Zn on Se (3+), Zn on Te (4+) and Zn on Te (3+) are left out, since each doesn't hold that charge here, and takes electrons from the valence band or from distant atoms. Whether a defect holds a charge was tested only in PBEsol or r²SCAN, so a state that is left out might be held with the Fermi level between r²SCAN's band edge and HSE06's. The p-type limit lies beyond r²SCAN's own band edge, so such a state could pin the Fermi level sooner. A hole or an electron in a wide orbital that is made of a band's own states is taken to move with that band's edge from r²SCAN to HSE06. The formation energies above include that change, which is 0.26 eV for the Cd vacancy (−, spin 1/2) and 0.26 eV for the Zn vacancy (−, spin 1/2)."]}, "run_times": {"this_property": ["Our DFT code, r²SCAN single point, 2 runs (10 atoms): 8 s (36 k-points) and 19 s (200 k-points) on 4 vCPUs (AMD EPYC 9R45).", "Our DFT code, r²SCAN single point with band energies, 2 runs (10 atoms, 36 k-points): 14 s (bands at 4 k-points) and 42 s (bands at 60 k-points) on 4 vCPUs (Intel Xeon).", "Our DFT code, HSE06 single point (10 atoms, 48 k-points): 87 s on 16 vCPUs (AMD EPYC).", "Our DFT code, r²SCAN single point with band energies (10 atoms, 100 k-points, bands at 4 k-points): 13 s on 4 vCPUs (AMD EPYC).", "Our DFT code, r²SCAN DFPT Γ-point phonons, permittivity and Born charges with their ground state (10 atoms, 64 k-points, 432-point k-mesh for the density and further k-points of its own for the field's response): 2.0 min on 16 vCPUs (AMD EPYC).", "pydefect, finite-size charge corrections, 169 runs: 2 to 3 s each on 4 vCPUs, summing to 6.0 min.", "Its runs, timed or not, include those on the perfect crystal, and any on an element, but not those behind its hull of competing phases."]}}